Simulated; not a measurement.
{"formula": "BaAg2GeTe3S", "space_group": "P1", "property": "Seebeck coefficient against doping and temperature", "of": {"carriers": "electrons"}, "method": {"name": "Boltzmann equation at a constant relaxation time, on HSE06's bands with spin–orbit coupling, as our own script fitted them to its levels and r²SCAN's", "program": "The DFT code and BoltzTraP2 26.3.1", "known_error": "In our tests on 16 doped crystals with gaps under 1 eV in r²SCAN, it missed 66 measured coefficients by 20 μV/K in the median, and nine in ten by under 70."}, "notes": ["BoltzTraP2 interpolated the bands from 310 k-points that symmetry leaves distinct, and misses further points near the edges by about 2 meV.", "The undoped values hang on the gap, and the coefficient above all on the assumption that electrons and holes have the same relaxation time. At 300 and 600 K they hold only for a perfect crystal, since a real one's defects can outnumber so few carriers. At 300 K the coefficient can be tens of μV/K off, since the sums count no state over 18 kT from the Fermi level.", "Each mass is that of one parabolic band with as many electrons and the same conductivity or Seebeck coefficient. Those are of the electrons alone, and count the undoped crystal's own among them.", "The values without an axis are for grains of all orientations side by side. In so low a symmetry the axes are the conductivity's principal ones, which are found anew at each doping and temperature.", "While one sign of carrier conducts, the coefficient depends on how the relaxation time changes with energy, and not on its length. The second set of values has scattering in proportion to the density of states, which in doped crystals missed measurements by more, nearly always falling short, and sometimes had the wrong sign.", "Doping only moves the Fermi level in the static crystal's bands, which is crude at 10²¹ per cm³. Phonon drag and polarons are left out, and whether the crystal can be so doped or so heated isn't calculated.", "The remaining notes are on the crystal's structure and ground state.", "r²SCAN+rVV10 puts Cu's and Ag's filled d levels too high, so such a compound's gap is typically 0.6 to 1.1 eV too narrow, and can close."], "caution": "Some of these results are doubtful; see the notes after them.", "structure": {"cell": {"a": 6.524, "b": 7.013, "c": 6.829, "alpha": 114.2, "beta": 114.47, "gamma": 98.97}, "sites": [["Ag", "1a", 0, 0, 0], ["Ag", "1a", 0.2542, 0.241, 0.8432], ["Ba", "1a", 0.2477, 0.6668, 0.5414], ["Ge", "1a", 0.6744, 0.2162, 0.5119], ["Te", "1a", 0.6694, 0.2011, 0.1248], ["Te", "1a", 0.7518, 0.8579, 0.4951], ["Te", "1a", 1.0478, 0.5688, 0.9251], ["S", "1a", 0.3159, 0.2054, 0.4721]], "relaxed_in": "r²SCAN+rVV10", "starting_structure": "a calculated one from the Open Quantum Materials Database"}, "values": {"net_doping_per_cm3": [1e+18, 1e+19, 1e+20, 1e+21], "seebeck_coefficient_microvolt_per_K": {"300 K": [-378, -187, -55, null], "600 K": [-462, -269, -106, null], "900 K": [-298, -324, -156, null]}, "seebeck_coefficient_with_scattering_by_density_of_states_microvolt_per_K": {"300 K": [-338, -149, -27, null], "600 K": [-412, -220, -57, null], "900 K": [-309, -262, -86, null]}, "seebeck_coefficient_by_axis_microvolt_per_K": {"best conducting": {"300 K": [-378, -186, -55, null], "600 K": [-462, -269, -107, null], "900 K": [-298, -326, -160, null]}, "second": {"300 K": [-378, -187, -56, null], "600 K": [-463, -271, -109, null], "900 K": [-312, -328, -161, null]}, "third": {"300 K": [-378, -187, -54, null], "600 K": [-460, -268, -102, null], "900 K": [-280, -314, -141, null]}}, "conductivity_over_relaxation_time_1e18_per_ohm_m_s": {"300 K": [0.069, 0.69, 6.2, null], "600 K": [0.066, 0.66, 5.9, null], "900 K": [0.1, 0.61, 5.5, null]}, "conductivity_over_relaxation_time_by_axis_1e18_per_ohm_m_s": {"best conducting": {"300 K": [0.086, 0.86, 7.6, null], "600 K": [0.082, 0.81, 7.3, null], "900 K": [0.12, 0.75, 6.8, null]}, "second": {"300 K": [0.067, 0.67, 6.1, null], "600 K": [0.065, 0.64, 5.9, null], "900 K": [0.098, 0.6, 5.5, null]}, "third": {"300 K": [0.054, 0.54, 4.8, null], "600 K": [0.052, 0.51, 4.6, null], "900 K": [0.08, 0.46, 4.1, null]}}, "undoped_seebeck_coefficient_microvolt_per_K": {"300 K": -122, "600 K": -63, "900 K": -47}, "undoped_seebeck_coefficient_with_scattering_by_density_of_states_microvolt_per_K": {"300 K": -319, "600 K": -192, "900 K": -140}, "undoped_seebeck_coefficient_by_axis_microvolt_per_K": {"best conducting": {"300 K": 62, "600 K": 35, "900 K": 18}, "second": {"300 K": -120, "600 K": -62, "900 K": -50}, "third": {"300 K": -439, "600 K": -229, "900 K": -154}}, "undoped_conductivity_over_relaxation_time_1e18_per_ohm_m_s": {"300 K": 3.7e-06, "600 K": 0.0054, "900 K": 0.077}, "undoped_conductivity_over_relaxation_time_by_axis_1e18_per_ohm_m_s": {"best conducting": {"300 K": 4.8e-06, "600 K": 0.0069, "900 K": 0.098}, "second": {"300 K": 3.5e-06, "600 K": 0.0052, "900 K": 0.075}, "third": {"300 K": 2.8e-06, "600 K": 0.0041, "900 K": 0.058}}, "undoped_carriers_of_each_sign_per_cm3": {"300 K": 30000000000000.0, "600 K": 4.5e+16, "900 K": 7e+17}, "fermi_level_above_the_conduction_band_bottom_eV": {"300 K": [-0.05, 0.02, 0.18, null], "600 K": [-0.15, -0.03, 0.17, null], "900 K": [-0.26, -0.1, 0.13, null]}, "conductivity_mass_in_electron_masses": {"300 K": [0.41, 0.41, 0.46, null], "600 K": [0.43, 0.43, 0.48, null], "900 K": [0.46, 0.47, 0.51, null]}, "seebeck_mass_in_electron_masses": {"300 K": [0.41, 0.4, 0.4, null], "600 K": [0.4, 0.4, 0.42, null], "900 K": [0.42, 0.43, 0.46, null]}, "highest_power_factor_over_relaxation_time_1e10_W_per_m_K2_s": {"300 K": 4.1, "600 K": 11, "900 K": 17}, "doping_at_that_power_factor_per_cm3": {"300 K": 7e+20, "600 K": 7e+20, "900 K": 6e+20}, "seebeck_coefficient_at_that_power_factor_microvolt_per_K": {"300 K": -37, "600 K": -61, "900 K": -85}, "with_a_coefficient_of_at_least_100_microvolt_per_K": {"highest_power_factor_over_relaxation_time_1e10_W_per_m_K2_s": {"300 K": 2.5, "600 K": 6.8, "900 K": 16}, "doping_at_that_power_factor_per_cm3": {"300 K": 2e+19, "600 K": 6e+19, "900 K": 4e+20}, "seebeck_coefficient_at_that_power_factor_microvolt_per_K": {"300 K": -144, "600 K": -132, "900 K": -101}}, "gap_of_these_bands_eV": 0.65}, "ground_state": {"method": "r²SCAN+rVV10", "program": "dft", "energy_above_hull_meV_per_atom": 49, "magnetic_order": "none"}, "notes_on_the_results": {"notes": ["The bands are r²SCAN's, corrected by a fit to HSE06's own levels at 44 k-points. Near the edges the fit misses a point that is left out of it by about 3 meV, on average.", "The bands have a gap of 0.65 eV, against a gap of 0.26 eV in r²SCAN with spin–orbit coupling.", "Within 0.3 eV of their bottom, the conduction bands have minima at the zone-boundary point k = (0.5, 0.5, −0.5) (one valley). Here k is in the reciprocal axes of the conventional cell. Valleys with a barrier of under 15 meV between them count as one.", "The undoped crystal's own electrons and holes change the coefficient by 10 μV/K or more up to 10¹⁸ per cm³ at 900 K, and the second set's often at heavier doping and lower temperature too. Those values hang on the gap, and on giving electrons and holes the same relaxation time.", "A null Seebeck coefficient at one doping is where the Fermi level would lie over 0.5 eV beyond the gap, which wasn't calculated.", "The highest power factor is sought among the dopings of 10¹⁷ to 10²¹ per cm³ that give the coefficient the carriers' own sign, and leave the Fermi level within 0.5 eV of the gap. At 300, 600 and 900 K its coefficient is under 100 μV/K in size, so the carriers' own conduction of heat would leave a poor thermoelectric.", "The remaining notes are on the crystal's structure and ground state.", "The crystal's relaxation moved far from the starting structure."]}, "run_times": {"this_property": ["r²SCAN single point (8 atoms, 48 k-points): 16 s on 4 vCPUs (AMD EPYC).", "r²SCAN single point (8 atoms, 180 k-points): 12 s on 16 vCPUs (AMD EPYC).", "r²SCAN single point with band energies (8 atoms, 100 k-points, bands at 301 k-points): 27 s on 16 vCPUs (AMD EPYC).", "r²SCAN single point with band energies, 2 runs (8 atoms, 100 k-points): 30 s (bands at 15 k-points) and 32 s (bands at 24 k-points) on 4 vCPUs (AMD EPYC).", "r²SCAN+SOC single point with band energies, 4 runs (8 atoms, 96 k-points): from 40 s (bands at 14 k-points) to 68 s (bands at 92 k-points) on 16 vCPUs, summing to 3.4 min.", "Gaussian-process model of a hybrid's correction to the bands, 3 runs: 1 to 2 s each on 4 vCPUs (AMD EPYC), summing to 4 s.", "HSE06+SOC single point with band energies, 2 runs (8 atoms, 3×3×3 k-mesh, light settings): 4.7 min (bands at 12 k-points) and 7.2 min (bands at 18 k-points) on 16 vCPUs (Intel Xeon).", "BoltzTraP2, band interpolation and Boltzmann transport (8 atoms, 6 bands, 310 irreducible k-points): 5 s on 4 vCPUs (AMD EPYC).", "BoltzTraP2, band interpolation and search for valleys (8 atoms, 6 bands, 310 irreducible k-points): 4 s on 4 vCPUs (AMD EPYC).", "Together these used 4.3 vCPU-hours."]}}